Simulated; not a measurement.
{"formula": "Ra2CmSbO6", "space_group": "Fm-3m", "property": "Mössbauer parameters", "of": {"nucleus": "121Sb"}, "method": {"name": "r²SCAN", "program": "dft", "known_error": "In our tests its isomer shifts missed 16 measured ones by 0.5 mm/s on average, and its quadrupole couplings missed 83 measured ones of various elements, three of them Sb's, by 10% in the median."}, "notes": ["The parameters are for atoms at rest. Velocities are for the γ ray of 37.13 keV. The coupling is eQVzz, for the ground level's tabulated quadrupole moment Q of −543 mb (Stone, IAEA, INDC(NDS)-0833, 2021).", "The hyperfine field rests on the calculated magnetic order, leaves out its orbital and dipolar parts, and isn't given as a value. At Sb in Pd₂MnSb it was 15% too large (Phys. Rev. C 13, OSTI 7362589).", "The isomer shift is against InSb, from the density at the nucleus by a straight line that is fitted to the measured shifts of 16 sites. In our tests that line put InSb itself at +0.47 mm/s, and not at zero. How well it ranks similar crystals hasn't been tested.", "Spin–orbit coupling is left out, which can move the gradients at and beside Cm and Sb. In our tests it moved some heavy elements' by next to nothing, and Bi's in Bi₂Se₃ by over half.", "The gradients are those of the magnetic state, whose order, uneven filling of the orbitals or slight distortion can give a site a gradient or an asymmetry that the structure's symmetry forbids.", "The remaining notes are on the crystal's structure and ground state.", "Nearly all the compounds of Cm and Ra from which the hull is built are copies of like elements' compounds, so a missing competing phase is likelier than usual.", "The gap in r²SCAN is typically 20 to 30% too narrow, by our tests.", "With spin–orbit coupling a gap in r²SCAN is usually too narrow, so it needn't be nearer the real one than the gap without.", "r²SCAN can choose the wrong magnetic order, or give one to a crystal that really has none."], "values": {"sites": {"Sb": {"isomer_shift_mm_per_s": 7.86, "quadrupole_coupling_mm_per_s": 0.0, "Vzz_1e21_V_per_m2": 0.011, "asymmetry": 0.01, "Vzz_axis": "along ⟨100⟩ (towards a neighbouring O)", "contact_hyperfine_field_T": null}}}, "structure": {"cell": {"a": 8.645}, "sites": [["Ra", "8c", 0.25, 0.25, 0.25], ["Cm", "4a", 0, 0, 0], ["Sb", "4b", 0.5, 0.5, 0.5], ["O", "24e", 0.2681, 0, 0]], "relaxed_in": "r²SCAN", "starting_structure": "a guess, made by putting other elements into another crystal's structure, with its cell estimated from like compounds, by learned potentials and a fit to DFT's volumes"}, "ground_state": {"method": "r²SCAN", "program": "dft", "energy_above_hull_meV_per_atom": 0, "magnetic_order": "antiferromagnetic"}, "notes_on_the_results": {"notes": ["At Sb the calculation gives a contact hyperfine field of size 8.4 T.", "By Löwdin's projections, Sb's valence shell holds 0.96 s and 1.79 p electrons, of which the p orbital along the axis of Vzz holds 0.60 electrons, and the two across it 0.60 each on average. These counts move charge from anions to cations, so they compare only between sites with like neighbours, and to about 0.03 electron. In our tests an imbalance of under 0.2 electron followed the gradient poorly. In a few test crystals an s electron was worth about −19 mm/s of shift, and a p electron +1.", "The structure's symmetry would allow no gradient at Sb, but the magnetic order, or a distortion too slight to be shown, breaks that symmetry.", "The remaining notes are on the crystal's structure and ground state.", "The crystal's relaxation began in space group R-3 with 10 atoms in the primitive cell, and ended within 0.03 Å of the higher symmetry of space group Fm-3m."]}, "run_times": {"this_property": ["r²SCAN single point with electric field gradients (20 atoms, 108 k-points, spin-polarised): 27 s on 16 vCPUs (Intel Xeon).", "r²SCAN single point (20 atoms, 108 k-points, spin-polarised): 33 s on 16 vCPUs (Intel Xeon).", "Together these used 16 vCPU-minutes."]}}